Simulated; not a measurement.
{"formula": "CuAsSe2", "space_group": "Pna2_1", "property": "spin–orbit splittings at the band edges", "method": {"name": "r²SCAN with spin–orbit coupling", "program": "dft", "known_error": "In our tests on 11 semiconductors with no atom heavier than tellurium, r²SCAN's split-off energies were typically 5% under the measured ones (in Carrier and Wei, arXiv:cond-mat/0403409), while its gaps are usually too narrow, and its spin splittings have had only one test against measurement (Sakano et al., arXiv:1205.3005)."}, "notes": ["The bands, and so the gap, were made self-consistent with spin–orbit coupling, with no atom moved.", "Coordinates of k are in the reciprocal axes of the conventional cell.", "The remaining notes are on the crystal's structure and ground state.", "r²SCAN puts Cu's and Ag's filled d levels too high, so such a compound's gap is typically 0.6 to 1.1 eV too narrow, and can close."], "caution": "The crystal's structure or ground state is in some doubt; see the notes after the results.", "values": {"r²SCAN_gap_without_the_coupling_eV": 0.24, "r²SCAN_gap_with_the_coupling_eV": 0.22, "valence_top_at": "near k = (0, 0.19, 0)", "conduction_bottom_at": "near k = (0.08, 0, 0)", "valence_spin_splitting_meV": 17, "conduction_spin_splitting_meV": 2, "conduction_spin_splitting_coefficient_α_eV_Å": "under 0.05"}, "structure": {"cell": {"a": 7.558, "b": 8.042, "c": 6.253}, "sites": [["Cu", "4a", 0.0472, 0.1302, 0], ["As", "4a", 0.1468, 0.6117, 0.0071], ["Se", "4a", 0.0299, 0.1482, 0.3808], ["Se", "4a", 0.1538, 0.6635, 0.3793]], "relaxed_in": "r²SCAN", "starting_structure": "a calculated one from the Alexandria database"}, "ground_state": {"method": "r²SCAN", "program": "dft", "energy_above_hull_meV_per_atom": 79, "magnetic_order": "none"}, "notes_on_the_results": {"notes": ["Without the coupling, neither edge is a threefold level that lies clear of the other bands, so no split-off energy is given.", "Spins at the valence edge: the band's two branches lie 17 meV apart. The edge lies 0.146 Å⁻¹ from Γ, where time reversal makes them meet, and 34 meV higher than the band there. That is more than the splitting, so the edge has been moved by something else, and no linear coefficient describes it. Close to Γ the band's branches part by 2αk, with α of 0.06 eV Å along [1 0 0] and next to nothing across it, which doesn't count as the edge's.", "Spins at the conduction edge: the band's two branches lie 2.3 meV apart. The edge lies 0.069 Å⁻¹ from Γ, where time reversal makes them meet, and 1.9 meV lower than the band there. Near Γ they have no splitting that is linear in k, or one with a coefficient under 0.05 eV Å. The fit gives about 0.020, which is too small to be resolved here.", "The remaining notes are on the crystal's structure and ground state.", "Another structure of this formula, one built by analogy with a form of CuSbSe₂, in space group Pnma, lies 49 meV per atom below the crystal."]}, "run_times": {"this_property": ["r²SCAN+SOC single point with band energies (16 atoms, 48 k-points, with a search for the band edges over many further k-points): 2.5 min on 16 vCPUs (AMD EPYC)."]}}